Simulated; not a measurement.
{"formula": "MnSiO3", "space_group": "P2_1/c", "property": "the elastic constants, and the bulk, shear and Young's moduli, in a hybrid", "method": {"name": "small strains in a hybrid, starting from the crystal as relaxed in r²SCAN0", "program": "dft", "run_in": "r²SCAN0", "as_run": ["The DFT code strained the relaxed crystal in r²SCAN0. Its stresses aren't corrected for its coarse k-mesh, since we make no such correction for a magnetic insulator."], "by_quantity": ["bulk modulus: r²SCAN0, Hill's mean"], "in_general": "The crystal is strained slightly along each independent direction, in the hybrid that relaxed it and its own magnetic order. Each cell's atoms are relaxed on a coarse k-mesh, and r²SCAN's change of stress on a fine one corrects for that, except in a magnetic or correlated insulator, or where a strain nearly closes r²SCAN's gap. The moduli are Hill's means at 0 K. The DFT code relaxes the crystal and each strained cell's atoms, and gives the stresses. Our own scripts combine them and fit the constants."}, "notes": ["The DFT code strained the relaxed crystal in r²SCAN0. Its stresses aren't corrected for its coarse k-mesh, since we make no such correction for a magnetic insulator."], "caution": "Some of these results are doubtful; see the notes after them.", "structure": {"cell": {"a": 9.551, "b": 9.185, "c": 5.299, "beta": 102.82}, "sites": [["Mn", "4e", 0.2485, 0.0115, 0.4804], ["Mn", "4e", 0.2489, 0.6489, 0.4837], ["Si", "4e", 0.0503, 0.1653, 0.7996], ["Si", "4e", 0.455, 0.1631, 0.2413], ["O", "4e", 0.1008, 0.2139, 0.1059], ["O", "4e", 0.1227, 0.6595, 0.7699], ["O", "4e", 0.1294, 0.0182, 0.7549], ["O", "4e", 0.3724, 0.6619, 0.1952], ["O", "4e", 0.3799, 0.0075, 0.218], ["O", "4e", 0.397, 0.2397, 0.4802]], "relaxed_in": "r²SCAN0", "starting_structure": "a measured one from the Crystallography Open Database"}, "values": {"bulk_modulus_in_GPa": 86, "shear_modulus_in_GPa": 51, "Young's_modulus_in_GPa": 128}, "notes_on_the_results": {"notes": ["Elastic constants in GPa (atoms relaxed under strains of about 1%, x along a and y in the plane of a and b): C₁₁ = 213, C₁₂ = 91.7, C₁₃ = 78.0, C₂₂ = 133, C₂₃ = 46.3, C₃₃ = 125, C₄₄ = 61.0, C₅₅ = 71.4, C₆₆ = 59.9, C₁₅ = −28.8, C₂₅ = −13.2, C₃₅ = −47.8, C₄₆ = −7.7.", "A polycrystal, by Hill's mean: bulk modulus 86.3 GPa, shear modulus 51.1 GPa, Young's modulus 128 GPa, Poisson's ratio 0.25. The crystal is so anisotropic that the mean is only a rough guide, since Reuss's and Voigt's bounds put the bulk modulus between 72.3 and 100 GPa."]}, "run_times": {"this_calculation": ["r²SCAN0 relaxation in a fixed cell for the elastic constants, 9 runs (40 atoms, 12 k-points, spin-polarised): from 1.7 min (5 steps) to 5.1 min (7 steps) on 16 vCPUs, summing to 27 min."]}}